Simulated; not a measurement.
{"formula": "Sr2CoSbO6", "space_group": "P2_1/c", "property": "altermagnetism and spin splitting", "method": {"name": "r²SCAN+U (U = 2.3 eV on Co)", "program": "dft", "known_error": "Its classing of a given order agreed with a second analysis for all 137 antiferromagnets in our tests, and r²SCAN overstated the largest splitting by 40% in the one metal that we set against photoemission (Yang et al., arXiv:2405.12575)."}, "notes": ["These values belong to the calculated collinear order, which may well not be the real one, and another order would have others.", "The remaining notes are on the crystal's structure and ground state.", "In our tests on oxides, the gap in r²SCAN with a U missed measured ones by 0.5 eV on average, and was about as often too wide as too narrow.", "r²SCAN+U can choose the wrong magnetic order, or give one to a crystal that really has none."], "structure": {"cell": {"a": 5.679, "b": 5.649, "c": 9.551, "beta": 126.07}, "sites": [["Sr", "4e", 0.2517, 0.0101, 0.7502], ["Co", "2a", 0, 0, 0], ["Sb", "2d", 0.5, 0, 0.5], ["O", "4e", 0.1949, 0.0033, 0.2434], ["O", "4e", 0.2681, 0.7303, 0.0261], ["O", "4e", 0.2971, 0.2404, 0.026]], "relaxed_in": "r²SCAN+U (U = 2.3 eV on Co)", "starting_structure": "a calculated one from the Alexandria database"}, "values": {"is_altermagnet": true, "largest_spin_moment_within_a_sphere_μB": 2.99, "wave_type": "d", "mean_splitting_in_the_top_1_eV_of_filled_states_eV": 0.016, "mean_splitting_in_the_bottom_1_eV_of_empty_states_eV": 0.001, "largest_splitting_in_those_filled_states_eV": 0.12, "is_clearly_below_other_sorts_of_order": null, "best_other_order_less_best_altermagnet_meV_per_magnetic_atom": 5.7}, "ground_state": {"method": "r²SCAN+U", "program": "dft", "energy_above_hull_meV_per_atom": 5, "magnetic_order": "antiferromagnetic", "kind_of_order_is_decided_in_this_method": false}, "notes_on_the_results": {"notes": ["In the calculated order, spins are opposed in all of the Co–Co pairs at 5.55 Å and in all at 5.58 Å. The real crystal's pattern can be another.", "It is an altermagnet, of d-wave type. No translation or inversion takes one spin's atoms to the other's, but a twofold screw rotation does. So the two spins' bands are split, with a sign that changes across two surfaces through Γ. Of the orders that were searched, the best that isn't an altermagnet lies 6.3 meV per Co higher. That compares the best order of each sort on the structure and k-points of the search's rougher runs, and so leaves out what each gains by relaxing. An order that alternates from cell to cell is no altermagnet. For each of the 7 distinct ways to double the cell, the one that is most like this order was also run, with no atom moved from this order's own relaxed structure. The lowest of those, which alternates across the (110) planes, lies 5.7 meV per Co higher. The energy that is given for the best other order counts the lowest of the doubled cells too.", "The splittings leave out spin–orbit coupling, and are between each band and the same band of the other spin at its k-point. A mean splitting is over a mesh of 1,009 k-points that is skewed to keep off the planes where symmetry allows no splitting. The largest splitting found in the top 1 eV of the filled states is 0.12 eV, between −0.60 and −0.48 eV from the valence top, at a point near k = (0.27, 0.16, −0.32). Bands are paired in order of energy, which understates a splitting where they cross. Here k is in the reciprocal axes of the conventional cell."]}, "run_times": {"this_property": ["r²SCAN+U single point with band energies (20 atoms, 150 k-points, bands at 504 k-points, spin-polarised): 57 s on 16 vCPUs (AMD EPYC).", "r²SCAN+U single point, 8 runs (spin-polarised): from 20 s (20 atoms, 96 k-points) to 55 s (40 atoms, 48 k-points) on 16 vCPUs (AMD EPYC), summing to 4.8 min.", "Together these used 93 vCPU-minutes."]}}